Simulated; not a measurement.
{"formula": "Sb2TeSe2", "space_group": "R3m", "property": "self-trapping of a carrier as a small polaron", "of": {"carrier": "hole"}, "method": {"name": "r²SCAN+rVV10 supercell at one k-point, searched from several distortions in PBEsol, with the carrier's self-interaction avoided by taking its energy from an orbital of the distorted, neutral cell and its forces from a run with a twentieth of it", "program": "VASP 6.6.1, with our DFT code for the permittivities", "known_error": "In 34 cases in oxides and halides, of which only three were free holes, it agreed with measurement on whether a carrier traps itself."}, "notes": ["Only a few of the crystal's bonds and sites were distorted, so a trap elsewhere isn't ruled out.", "The values leave out spin–orbit coupling.", "The remaining notes are on the crystal's structure and ground state.", "The ground state's two gaps alone don't show whether spin–orbit coupling has inverted the bands.", "Without spin–orbit coupling, a narrow gap in r²SCAN+rVV10 of a compound of Sb, Te, Hg or Tl can be too wide as well as too narrow.", "With spin–orbit coupling a gap in r²SCAN+rVV10 is usually too narrow, unless the bands are inverted, so it needn't be nearer the real one than the gap without."], "caution": "The crystal's structure or ground state is in some doubt; see the notes after the results.", "structure": {"cell": {"a": 4.116, "c": 29.679}, "sites": [["Sb", "3a", 0, 0, 0], ["Sb", "3a", 0, 0, 0.2097], ["Te", "3a", 0, 0, 0.3928], ["Se", "3a", 0, 0, 0.6041], ["Se", "3a", 0, 0, 0.8258]], "relaxed_in": "r²SCAN+rVV10", "starting_structure": "a calculated one from the Materials Project"}, "values": {"trapping_energy_eV": 0.0}, "ground_state": {"method": "r²SCAN+rVV10", "program": "our DFT code", "energy_above_hull_meV_per_atom": 9, "magnetic_order": "none"}, "notes_on_the_results": {"notes": ["The supercell has 50 atoms, and its images lie 10.9 Å apart. In that cell, at one mean-value k-point, away from Γ, VASP relaxed six starting distortions with PBEsol, in which none bound the hole, and then the likeliest of them with r²SCAN+rVV10. In r²SCAN+rVV10, at that k-point, the undistorted cell's highest filled orbital is 46% on Se, 29% on Sb and 25% on Te, counting only what lies within spheres about the atoms.", "No self-trapped hole was found. From the likeliest starting structure it spread too far to count as localised in both functionals, even when the forces that it exerts on the atoms were artificially increased. So the trapping energy is given as 0. A large polaron, wider than the cell, isn't ruled out.", "A starting distortion around a single atom was calculated for Se, Sb and Te. A lower state may have been missed, since the starting structures covered one of the two sites of Sb.", "The remaining notes are on the crystal's structure and ground state.", "Learned potentials relaxed some other structures of this formula and put them higher, and DFT didn't calculate them, so one may still be lower."]}, "run_times": {"this_property": ["Our DFT code, r²SCAN single point, 2 runs (5 atoms): 7 s (100 k-points) and 10 s (338 k-points) on 4 vCPUs (AMD EPYC).", "Our DFT code, r²SCAN single point with band energies, 3 runs (5 atoms, 200 k-points): from 10 s (bands at 10 k-points) to 17 s (bands at 104 k-points) on 4 vCPUs (AMD EPYC), summing to 38 s.", "Our DFT code, r²SCAN DFPT Γ-point phonons, permittivity and Born charges with their ground state (5 atoms, 338 k-points, 3,267-point k-mesh for the density and further k-points of its own for the field's response): 74 s on 16 vCPUs (AMD EPYC)."]}}